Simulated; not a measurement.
{"formula": "Ba2AuAl7", "space_group": "P-4m2", "property": "orbital make-up of the electronic states", "method": {"name": "r²SCAN, with Löwdin's projections of the states", "program": "our DFT code", "known_error": "In our tests on 61 crystals, our DFT code and VASP agreed within 0.05 eV on a centre and 1 point on a share nine times in ten, but another choice of orbitals often changes a share by 10 to 60% of itself, and typically moves a centre by 0.1 eV, or by 0.3 for an early metal's d and 0.7 for a metal's p."}, "notes": ["Our DFT code projects the states on free atoms' orbitals, made orthogonal by Löwdin's method, and our own script averages over energy, so counts and shares are approximate.", "A shell's centre is the mean energy of the middle 80% of its filled states, over all its element's atoms, and its marks are the means around their 10% and 90% points. Its count includes its share of the bonds, so a formally empty shell has one too.", "Energies are from the Fermi level, and states are counted down to −12 eV, or −17 for Ba 5p and Al 3p. A shell may have gaps between its marks, so its centre is a mean and needn't be a level. Weight in a distant band can pull a mark far out, and the centre too.", "Densities of states are of both spins, and are converged to about 5%, except beside narrow peaks and in dips. Those at the Fermi level are averaged over about 0.1 eV, so beside a steep edge they take in its tail.", "The rest of the states lies in shells that aren't named, such as most elements' outer s, or in no orbital, as between the atoms. Most metals' empty p shells aren't projected on, so their neighbours' counts and shares take in part of that weight.", "The empty d shell of Ba is projected on for the shares, and not for the counts.", "The d shell of Ba is wide enough to take in part of the neighbours' states, so its weight at the Fermi level can be too high.", "These states are calculated without spin–orbit coupling, which would split Au 5d and Ba 5p."], "caution": "The crystal's structure or ground state is in some doubt; see the notes after the results.", "values": {"filled_shells": {"Ba 5p": {"electrons_per_atom": 5.9, "centre_eV": -13.34, "lower_mark_eV": -13.5, "upper_mark_eV": -12.0}, "Au 5d": {"electrons_per_atom": 9.6, "centre_eV": -4.94, "lower_mark_eV": -5.9, "upper_mark_eV": -3.6}, "Al 3p": {"electrons_per_atom": 2.4, "centre_eV": -2.76, "lower_mark_eV": -7.2, "upper_mark_eV": -0.5}}, "states_at_the_fermi_level_per_eV_per_atom": 0.36, "mean_states_per_eV_per_atom_in_ranges_from_the_fermi_level": {"−1.5 to 0 eV": 0.47, "−0.3 to 0 eV": 0.39, "0 to 0.3 eV": 0.28, "0 to 1.5 eV": 0.31}, "shares_at_the_fermi_level_percent": {"Al 3p": 59, "Ba 5d": 24, "Au 5d": 3, "the rest": 13}, "states_at_the_fermi_level_per_eV_per_atom_of_its_element": {"Ba 5d": 0.43, "Au 5d": 0.12, "Al 3p": 0.3}}, "structure": {"cell": {"a": 4.531, "c": 11.354}, "sites": [["Ba", "2g", 0, 0.5, 0.2501], ["Au", "1a", 0, 0, 0], ["Al", "1b", 0.5, 0.5, 0], ["Al", "1c", 0.5, 0.5, 0.5], ["Al", "1d", 0, 0, 0.5], ["Al", "2g", 0, 0.5, 0.6331], ["Al", "2g", 0, 0.5, 0.876]], "relaxed_in": "r²SCAN", "starting_structure": "a calculated one from the Alexandria database"}, "ground_state": {"method": "r²SCAN", "program": "our DFT code", "energy_above_hull_meV_per_atom": 35, "magnetic_order": "none"}, "notes_on_the_results": {"notes": ["Within 1.5 eV of the Fermi level the density of states, per eV and atom and averaged over about 0.1 eV, is highest (0.62) at the lower end of that range. Within 1.5 eV of the Fermi level it is lowest (0.18) at +0.75 eV.", "The remaining notes are on the crystal's structure and ground state.", "The crystal lies 35 meV per atom above another structure of this formula, one built by analogy with a form of La₂AuGa₇, in space group P4mm."]}, "run_times": {"this_property": ["Our DFT code, r²SCAN single point with density of states, 2 runs (10 atoms, 192 k-points, 1,350-point k-mesh for the density of states): 17 s each on 16 vCPUs (AMD EPYC).", "Of these, the runs added for the analysis of the shells (methods run: r²SCAN) used 4.5 vCPU-minutes.", "Of these, the runs added for the analysis of the Fermi level (methods run: r²SCAN) used 4.5 vCPU-minutes.", "A calculation may also rest on runs that weren't added for it."]}}